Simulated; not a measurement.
{"formula": "K6MnS4", "space_group": "P6_3mc", "property": "phonon spectrum", "method": {"name": "harmonic phonons by finite displacements in r²SCAN+rVV10", "program": "The DFT code for the forces and phonopy 4.13 for the interpolation, with our own scripts for the force constants and sums", "known_error": "In our tests of r²SCAN on magnetic insulators, mostly with a U, the highest optical frequency at Γ, without any longitudinal shift, was typically 1% from the measured one and at worst 35% (17 crystals), and the entropy, which lacks the spins' part, up to 22% too low (4)."}, "notes": ["The force constants are from frozen waves at 4 distinct wavevectors, on a superlattice that is at least 15 Å across.", "The LO–TO splitting is from Born charges and ε∞ found by perturbation theory with PBEsol+U, on the crystal as relaxed in PBEsol+U, with a U of 3.9 eV on Mn, so the longitudinal modes and the highest frequency are less sure than the rest.", "The optical frequencies at Γ are without the shift of the longitudinal modes.", "The sums over the modes are given whether or not the crystal survives to each temperature, and leave out anharmonicity, thermal expansion and the spins' part.", "An instability between the calculated wavevectors could be missed, as could a weak one to a uniform strain.", "The Debye temperature is that of a Debye spectrum with the same mean frequency, and can lie far from the usual one, which rests on the sound waves.", "The dispersion's lines are in the reciprocal axes of the conventional cell, and run from Γ up to the wave that doubles the primitive cell. A point with * is interpolated, which is least sure for the lowest branches, and can make a real mode imaginary. At ζ = 0 the longitudinal modes have their shift for that direction.", "The remaining notes are on the crystal's structure and ground state.", "Without a U, the gap in r²SCAN+rVV10 of a compound with moments on an open d shell can be several times too narrow.", "r²SCAN+rVV10 can choose the wrong magnetic order, or give one to a crystal that really has none."], "structure": {"cell": {"a": 9.815, "c": 7.583}, "sites": [["K", "6c", 0.1467, 0.8533, 0], ["K", "6c", 0.4717, 0.5283, 0.3199], ["Mn", "2b", "1/3", "2/3", 0.704], ["S", "2b", "1/3", "2/3", 0.0272], ["S", "6c", 0.196, 0.804, 0.6048]], "relaxed_in": "r²SCAN+rVV10", "starting_structure": "a measured one from the Crystallography Open Database"}, "values": {"has_imaginary_modes": false, "highest_frequency_cm-1": 293, "optical_frequencies_at_gamma_cm-1": [67, 67, 75, 75, 85, 85, 85, 89, 89, 94, 94, 97, 97, 98, 98, 102, 106, 106, 109, 111, 111, 116, 120, 120, 125, 127, 128, 128, 129, 129, 137, 137, 147, 151, 155, 155, 159, 159, 161, 161, 161, 170, 170, 183, 183, 184, 186, 186, 187, 190, 195, 196, 196, 205, 205, 253, 253, 255, 256, 264, 264, 266, 269], "highest_longitudinal_frequency_at_gamma_cm-1": 293, "frequencies_at_zone_boundary_cm-1": {"M": [37, 40, 55, 57, 73, 74, 74, 77, 82, 85, 89, 90, 94, 94, 96, 99, 102, 103, 104, 106, 114, 116, 116, 117, 119, 119, 120, 121, 126, 126, 127, 129, 132, 133, 135, 136, 142, 150, 156, 159, 160, 162, 165, 166, 166, 170, 179, 179, 186, 188, 188, 189, 189, 192, 194, 206, 211, 216, 254, 255, 256, 259, 263, 270, 272, 290], "A": [42, 42, 42, 42, 69, 69, 69, 69, 73, 73, 87, 87, 87, 87, 101, 101, 102, 102, 104, 104, 111, 111, 112, 112, 112, 112, 115, 115, 115, 115, 132, 132, 136, 136, 136, 136, 160, 160, 160, 160, 160, 160, 174, 174, 174, 174, 184, 184, 184, 184, 187, 187, 197, 197, 197, 197, 208, 208, 258, 258, 258, 258, 264, 264, 278, 278], "L": [51, 51, 53, 53, 58, 58, 66, 66, 80, 80, 85, 85, 94, 94, 101, 101, 103, 103, 109, 109, 109, 109, 116, 116, 117, 117, 122, 122, 124, 124, 133, 133, 136, 136, 139, 139, 148, 148, 154, 154, 155, 155, 162, 162, 165, 165, 179, 179, 188, 188, 191, 191, 198, 198, 203, 203, 208, 208, 258, 258, 259, 259, 272, 272, 275, 275]}, "dispersion_cm-1": {"(ζ, 0, 0)": {"ζ = 0": [0, 0, 0, 67, 67, 75, 75, 85, 85, 85, 89, 89, 94, 95, 97, 97, 98, 98, 102, 106, 107, 109, 111, 111, 117, 120, 120, 125, 127, 128, 128, 129, 132, 137, 139, 147, 151, 155, 155, 159, 161, 161, 161, 162, 170, 170, 183, 184, 186, 186, 187, 190, 194, 195, 196, 205, 205, 215, 253, 253, 255, 257, 264, 266, 269, 293], "ζ = 1/4*": [23, 24, 44, 63, 70, 72, 74, 78, 79, 86, 89, 90, 92, 97, 98, 99, 101, 104, 105, 106, 108, 110, 111, 114, 119, 120, 120, 124, 125, 125, 129, 130, 134, 136, 137, 140, 146, 151, 157, 157, 159, 161, 161, 164, 173, 174, 178, 184, 186, 187, 188, 190, 190, 192, 194, 205, 209, 216, 254, 254, 256, 258, 264, 268, 270, 292], "ζ = 1/2": [37, 40, 55, 57, 73, 74, 74, 77, 82, 85, 89, 90, 94, 94, 96, 99, 102, 103, 104, 106, 114, 116, 116, 117, 119, 119, 120, 121, 126, 126, 127, 129, 132, 133, 135, 136, 142, 150, 156, 159, 160, 162, 165, 166, 166, 170, 179, 179, 186, 188, 188, 189, 189, 192, 194, 206, 211, 216, 254, 255, 256, 259, 263, 270, 272, 290]}, "(ζ, ζ, 0)": {"ζ = 0": [0, 0, 0, 67, 67, 75, 75, 85, 85, 85, 89, 89, 94, 95, 97, 97, 98, 98, 102, 106, 107, 109, 111, 111, 117, 120, 120, 125, 127, 128, 128, 129, 132, 137, 139, 147, 151, 155, 155, 159, 161, 161, 161, 162, 170, 170, 183, 184, 186, 186, 187, 190, 194, 195, 196, 205, 205, 215, 253, 253, 255, 257, 264, 266, 269, 293], "ζ = 1/3*": [48, 48, 57, 57, 57, 73, 76, 82, 82, 88, 89, 89, 94, 94, 96, 100, 100, 101, 107, 112, 112, 115, 115, 119, 119, 120, 121, 122, 122, 123, 129, 129, 130, 130, 135, 135, 140, 155, 155, 158, 163, 163, 164, 164, 165, 171, 179, 179, 186, 186, 188, 190, 190, 190, 195, 205, 214, 214, 255, 255, 257, 260, 260, 272, 272, 290], "ζ = 1/2": [37, 40, 55, 57, 73, 74, 74, 77, 82, 85, 89, 90, 94, 94, 96, 99, 102, 103, 104, 106, 114, 116, 116, 117, 119, 119, 120, 121, 126, 126, 127, 129, 132, 133, 135, 136, 142, 150, 156, 159, 160, 162, 165, 166, 166, 170, 179, 179, 186, 188, 188, 189, 189, 192, 194, 206, 211, 216, 254, 255, 256, 259, 263, 270, 272, 290]}, "(0, 0, ζ)": {"ζ = 0": [0, 0, 0, 67, 67, 75, 75, 85, 85, 85, 89, 89, 94, 94, 97, 97, 98, 98, 104, 106, 107, 109, 111, 111, 119, 120, 120, 125, 128, 128, 128, 129, 129, 137, 137, 150, 151, 155, 155, 159, 159, 161, 161, 161, 170, 170, 183, 183, 184, 186, 186, 190, 195, 196, 196, 205, 205, 218, 253, 253, 257, 264, 264, 265, 269, 288], "ζ = 1/4*": [25, 25, 43, 62, 62, 67, 67, 79, 79, 82, 84, 84, 93, 93, 98, 99, 103, 105, 106, 106, 107, 108, 109, 109, 111, 118, 118, 119, 122, 122, 129, 132, 132, 137, 137, 148, 156, 156, 157, 157, 160, 160, 169, 169, 172, 172, 184, 184, 185, 185, 185, 190, 195, 195, 200, 203, 203, 215, 255, 255, 261, 262, 262, 265, 270, 286], "ζ = 1/2": [42, 42, 42, 42, 69, 69, 69, 69, 73, 73, 87, 87, 87, 87, 101, 101, 102, 102, 104, 104, 111, 111, 112, 112, 112, 112, 115, 115, 115, 115, 132, 132, 136, 136, 136, 136, 160, 160, 160, 160, 160, 160, 174, 174, 174, 174, 184, 184, 184, 184, 187, 187, 197, 197, 197, 197, 208, 208, 258, 258, 258, 258, 264, 264, 278, 278]}}, "density_of_states": {"bin_width_cm-1": 20, "percent_of_modes": [0, 1, 5, 7, 11, 16, 14, 8, 10, 12, 5, 0, 5, 6, 1]}, "mean_frequency_cm-1": 146, "mean_frequency_by_element_cm-1": {"K": 118, "Mn": 166, "S": 182}, "debye_temperature_of_the_mean_frequency_K": 280, "widest_gap_cm-1": 35, "branch_groups": [{"branches": 58, "range_cm-1": [0, 218], "kinetic_energy_percent": {"K": 62, "S": 31}}, {"branches": 8, "range_cm-1": [253, 293], "kinetic_energy_percent": {"S": 73, "Mn": 23}}], "zero_point_energy_meV_per_atom": 27.1, "vibrational_free_energy_meV_per_atom": {"50 K": 26, "100 K": 22, "200 K": 0, "298 K": -33, "600 K": -177, "1000 K": -429}, "vibrational_entropy_J_per_K_mol_atoms": {"50 K": 4.3, "100 K": 13.4, "200 K": 27.5, "298 K": 36.8, "600 K": 53.8, "1000 K": 66.4}, "isochoric_heat_capacity_J_per_K_mol_atoms": {"50 K": 8.7, "100 K": 17.4, "200 K": 22.5, "298 K": 23.8, "600 K": 24.6, "1000 K": 24.8}, "isochoric_specific_heat_at_298_K_J_per_g_K": 0.626, "mean_on_site_force_constant_N_per_m": {"K": 36, "Mn": 107, "S": 70}, "rms_displacement_along_one_axis_at_298_K_Å": {"K": 0.15, "Mn": 0.114, "S": 0.127}, "rms_displacement_along_one_axis_at_0_K_Å": {"K": 0.065, "Mn": 0.05, "S": 0.06}, "rms_displacement_by_axis_at_298_K_Å": {"K": {"c": 0.157, "perpendicular to c": 0.146}, "Mn": {"c": 0.121, "perpendicular to c": 0.111}, "S": {"c": 0.132, "perpendicular to c": 0.125}}}, "ground_state": {"method": "r²SCAN+rVV10", "program": "dft", "energy_above_hull_meV_per_atom": 0, "magnetic_order": "antiferromagnetic"}, "notes_on_the_results": {"notes": ["The zone's boundary is listed only where a wave doubles the cell. The softest mode there has 53% of its kinetic energy on K, 31% on S and 16% on Mn, and moves the atoms mostly perpendicular to c.", "The forces are those of its calculated antiferromagnetic order at 0 K."]}, "run_times": {"this_property": ["r²SCAN+rVV10 single point, 63 runs (spin-polarised): from 29 s (22 atoms, 48 k-points) to 96 s (44 atoms, 24 k-points) on 16 vCPUs, summing to 64 min.", "PBEsol+U single point (22 atoms, 3×3×3 k-mesh, spin-polarised): 29 s on 4 vCPUs (AMD EPYC).", "PBEsol+U single point (22 atoms, 80 k-points, spin-polarised): 17 s on 16 vCPUs (AMD EPYC).", "PBEsol+U relaxation (22 atoms, 3×3×3 k-mesh, spin-polarised, 4 steps): 16 s on 16 vCPUs (AMD EPYC).", "PBEsol+U single point with band energies, 2 runs (22 atoms, 80 k-points, spin-polarised): 27 s (bands at 16 k-points) and 43 s (bands at 51 k-points) on 16 vCPUs (AMD EPYC).", "PBEsol+U DFPT permittivity and Born charges with their ground state (22 atoms, 36 k-points, further k-points of its own for the field's response, spin-polarised): 92 s on 16 vCPUs (AMD EPYC).", "phonopy, phonon spectrum and thermal properties from given force constants (22 atoms): 5 s on 4 vCPUs (Intel Xeon).", "phonopy, phonon density of states from given force constants (22 atoms): 2 s on 4 vCPUs (Intel Xeon).", "phonopy, phonon dispersion from given force constants (22 atoms): 2 s on 4 vCPUs (Intel Xeon).", "Together these used 18 vCPU-hours."]}}